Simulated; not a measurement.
{"series": "on β-Si₃N₄(0001) with 6.0 NH₂ and 6.0 NH per nm²: MBr₃ binds at N–H and loses Br as HBr", "what_changes": "the central atom M", "about": "These values are gathered from the members' own records, and the series may have further members that aren't given here. A pair of members is compared in the methods that have both. The methods disagree on it if two put it in opposite orders, each by more than any stated margin, and it's otherwise too close to tell if one is within that margin. Signs are counted likewise. A percentage is null where the mean size is within the margin. Agreement between methods doesn't show that they're right.", "quantities": [{"quantity": "the barrier from the lowest earlier minimum on the surface to the saddle, in eV", "methods_and_checks": ["Plane-wave PAW DFT on slabs in VASP 6.6.1, with no zero-point terms. A learned potential proposed the structures, r²SCAN+rVV10 converged them, and any other method is a single point on those. This sort of step missed our check against measurements. Against 4 measured apparent activation energies, of silanes with silica's OH and of water with Al–CH₃, with zero-point terms added, r²SCAN+rVV10 was off by 0.27 eV on average (31% of their mean size), and too low in 2. On the same structures the error was 0.26 eV (30%) in HSE06-D3(BJ), 0.28 eV (33%) in rev-vdW-DF2, 0.48 eV (56%) in RPBE. Of 5 differences over 0.3 eV between those cases, r²SCAN+rVV10 had the right sign in 3, and was off by 0.45 eV (55%) on average. One reference was measured in supercritical CO₂, and one is our slope through two measured rates. No barrier of a metal precursor, or on a nitride, was checked. As a rough test of energies, one molecule's ligand exchanges in r²SCAN+rVV10 released this share of a whole cycle's measured heat, which includes the film's condensation: 72% for Al₂O₃. These checks, and any counts of repeated searches, are from calculations in our DFT code, another code. On our DFT code's structures for 81 cases, VASP's barriers and energies differed from that code's by a mean 0.016 eV in r²SCAN+rVV10 (1.4% of their mean size), by 0.009 eV or less in HSE06-D3(BJ) and RPBE (under 1%), and by 0.031 eV in rev-vdW-DF2 (3%). In the 38 quickest of 64 cases that were repeated whole, r²SCAN+rVV10's values differed by a median 0.013 eV (1%). But three of those searches ended with another path or site, and had values up to fourfold, or 1.5 eV, apart. RPBE has no dispersion term, so can put a state that dispersion binds, as it does a large adsorbed molecule, far too high. The methods' agreement is therefore also counted without it. A value “on a cluster” is a hybrid's on the slab, corrected to the named method on a cluster that is cut from it, and so isn't independent of that hybrid's."], "members": [{"member": "Al (monomer)", "note": "Its own record lists a doubt. Its saddle is very loose, or another motion's.", "r²SCAN+rVV10": 1.47, "HSE06-D3(BJ)": 1.47, "rev-vdW-DF2": 1.37, "RPBE": 1.52, "ωB97M-V on a cluster": 1.41}, {"member": "B", "note": "Its own record lists a doubt. Its saddle is very loose, or another motion's.", "r²SCAN+rVV10": 0.63, "HSE06-D3(BJ)": 0.68, "rev-vdW-DF2": 0.63, "RPBE": 0.49, "ωB97M-V on a cluster": 0.64}], "agreement": {"margin": 0.03, "all methods but RPBE and ωB97M-V on a cluster": {"on_each_member's_sign": {"agree": 2, "disagree": 0}, "on_each_pair's_order": {"agree": 1, "disagree": 0}}, "all methods": {"on_each_member's_sign": {"agree": 2, "disagree": 0}, "on_each_pair's_order": {"agree": 1, "disagree": 0}}, "HSE06-D3(BJ) against r²SCAN+rVV10": {"on_each_member's_sign": {"agree": 2, "disagree": 0}, "on_each_pair's_order": {"agree": 1, "disagree": 0}, "mean_difference": 0.025, "mean_absolute_difference_as_percent_of_the_mean_size": 2.4, "mean_absolute_difference_in_changes_between_members_as_percent_of_their_mean_size": 6.0}, "rev-vdW-DF2 against r²SCAN+rVV10": {"on_each_member's_sign": {"agree": 2, "disagree": 0}, "on_each_pair's_order": {"agree": 1, "disagree": 0}, "mean_difference": -0.05, "mean_absolute_difference_as_percent_of_the_mean_size": 4.8, "mean_absolute_difference_in_changes_between_members_as_percent_of_their_mean_size": 11.9}, "RPBE against r²SCAN+rVV10": {"on_each_member's_sign": {"agree": 2, "disagree": 0}, "on_each_pair's_order": {"agree": 1, "disagree": 0}, "mean_difference": -0.045, "mean_absolute_difference_as_percent_of_the_mean_size": 9.0, "mean_absolute_difference_in_changes_between_members_as_percent_of_their_mean_size": 22.6}, "ωB97M-V on a cluster against r²SCAN+rVV10": {"on_each_member's_sign": {"agree": 2, "disagree": 0}, "on_each_pair's_order": {"agree": 1, "disagree": 0}, "mean_difference": -0.025, "mean_absolute_difference_as_percent_of_the_mean_size": 3.3, "mean_absolute_difference_in_changes_between_members_as_percent_of_their_mean_size": 8.3}}}, {"quantity": "the largest rise on the whole way from the reactants to the products, any desorption included, in eV", "methods_and_checks": ["Plane-wave PAW DFT on slabs in VASP 6.6.1, with no zero-point terms. A learned potential proposed the structures, r²SCAN+rVV10 converged them, and any other method is a single point on those. This sort of step missed our check against measurements. Against 4 measured apparent activation energies, of silanes with silica's OH and of water with Al–CH₃, with zero-point terms added, r²SCAN+rVV10 was off by 0.27 eV on average (31% of their mean size), and too low in 2. On the same structures the error was 0.26 eV (30%) in HSE06-D3(BJ), 0.28 eV (33%) in rev-vdW-DF2, 0.48 eV (56%) in RPBE. Of 5 differences over 0.3 eV between those cases, r²SCAN+rVV10 had the right sign in 3, and was off by 0.45 eV (55%) on average. One reference was measured in supercritical CO₂, and one is our slope through two measured rates. No barrier of a metal precursor, or on a nitride, was checked. As a rough test of energies, one molecule's ligand exchanges in r²SCAN+rVV10 released this share of a whole cycle's measured heat, which includes the film's condensation: 72% for Al₂O₃. These checks, and any counts of repeated searches, are from calculations in our DFT code, another code. On our DFT code's structures for 81 cases, VASP's barriers and energies differed from that code's by a mean 0.016 eV in r²SCAN+rVV10 (1.4% of their mean size), by 0.009 eV or less in HSE06-D3(BJ) and RPBE (under 1%), and by 0.031 eV in rev-vdW-DF2 (3%). In the 38 quickest of 64 cases that were repeated whole, r²SCAN+rVV10's values differed by a median 0.013 eV (1%). But three of those searches ended with another path or site, and had values up to fourfold, or 1.5 eV, apart. RPBE has no dispersion term, so can put a state that dispersion binds, as it does a large adsorbed molecule, far too high. The methods' agreement is therefore also counted without it. A value “on a cluster” is a hybrid's on the slab, corrected to the named method on a cluster that is cut from it, and so isn't independent of that hybrid's."], "members": [{"member": "Al (monomer)", "note": "Its own record lists a doubt.", "r²SCAN+rVV10": 1.82, "HSE06-D3(BJ)": 1.85, "rev-vdW-DF2": 1.69, "RPBE": 1.52, "ωB97M-V on a cluster": 1.74}, {"member": "B", "note": "Its own record lists a doubt.", "r²SCAN+rVV10": 0.84, "HSE06-D3(BJ)": 0.94, "rev-vdW-DF2": 0.76, "RPBE": 0.49, "ωB97M-V on a cluster": 0.86}], "agreement": {"margin": 0.03, "all methods but RPBE and ωB97M-V on a cluster": {"on_each_member's_sign": {"agree": 2, "disagree": 0}, "on_each_pair's_order": {"agree": 1, "disagree": 0}}, "all methods": {"on_each_member's_sign": {"agree": 2, "disagree": 0}, "on_each_pair's_order": {"agree": 1, "disagree": 0}}, "HSE06-D3(BJ) against r²SCAN+rVV10": {"on_each_member's_sign": {"agree": 2, "disagree": 0}, "on_each_pair's_order": {"agree": 1, "disagree": 0}, "mean_difference": 0.065, "mean_absolute_difference_as_percent_of_the_mean_size": 4.9, "mean_absolute_difference_in_changes_between_members_as_percent_of_their_mean_size": 7.1}, "rev-vdW-DF2 against r²SCAN+rVV10": {"on_each_member's_sign": {"agree": 2, "disagree": 0}, "on_each_pair's_order": {"agree": 1, "disagree": 0}, "mean_difference": -0.105, "mean_absolute_difference_as_percent_of_the_mean_size": 7.9, "mean_absolute_difference_in_changes_between_members_as_percent_of_their_mean_size": 5.1}, "RPBE against r²SCAN+rVV10": {"on_each_member's_sign": {"agree": 2, "disagree": 0}, "on_each_pair's_order": {"agree": 1, "disagree": 0}, "mean_difference": -0.325, "mean_absolute_difference_as_percent_of_the_mean_size": 24.4, "mean_absolute_difference_in_changes_between_members_as_percent_of_their_mean_size": 5.1}, "ωB97M-V on a cluster against r²SCAN+rVV10": {"on_each_member's_sign": {"agree": 2, "disagree": 0}, "on_each_pair's_order": {"agree": 1, "disagree": 0}, "mean_difference": -0.03, "mean_absolute_difference_as_percent_of_the_mean_size": 3.8, "mean_absolute_difference_in_changes_between_members_as_percent_of_their_mean_size": 10.2}}}, {"quantity": "the saddle's energy from the gas, in eV", "methods_and_checks": ["Plane-wave PAW DFT on slabs in VASP 6.6.1, with no zero-point terms. A learned potential proposed the structures, r²SCAN+rVV10 converged them, and any other method is a single point on those. This sort of step missed our check against measurements. Against 4 measured apparent activation energies, of silanes with silica's OH and of water with Al–CH₃, with zero-point terms added, r²SCAN+rVV10 was off by 0.27 eV on average (31% of their mean size), and too low in 2. On the same structures the error was 0.26 eV (30%) in HSE06-D3(BJ), 0.28 eV (33%) in rev-vdW-DF2, 0.48 eV (56%) in RPBE. Of 5 differences over 0.3 eV between those cases, r²SCAN+rVV10 had the right sign in 3, and was off by 0.45 eV (55%) on average. One reference was measured in supercritical CO₂, and one is our slope through two measured rates. No barrier of a metal precursor, or on a nitride, was checked. As a rough test of energies, one molecule's ligand exchanges in r²SCAN+rVV10 released this share of a whole cycle's measured heat, which includes the film's condensation: 72% for Al₂O₃. These checks, and any counts of repeated searches, are from calculations in our DFT code, another code. On our DFT code's structures for 81 cases, VASP's barriers and energies differed from that code's by a mean 0.016 eV in r²SCAN+rVV10 (1.4% of their mean size), by 0.009 eV or less in HSE06-D3(BJ) and RPBE (under 1%), and by 0.031 eV in rev-vdW-DF2 (3%). In the 38 quickest of 64 cases that were repeated whole, r²SCAN+rVV10's values differed by a median 0.013 eV (1%). But three of those searches ended with another path or site, and had values up to fourfold, or 1.5 eV, apart. RPBE has no dispersion term, so can put a state that dispersion binds, as it does a large adsorbed molecule, far too high. The methods' agreement is therefore also counted without it. A value “on a cluster” is a hybrid's on the slab, corrected to the named method on a cluster that is cut from it, and so isn't independent of that hybrid's."], "members": [{"member": "Al (monomer)", "note": "Its own record lists a doubt. Its saddle is very loose, or another motion's.", "r²SCAN+rVV10": -0.91, "HSE06-D3(BJ)": -1.12, "rev-vdW-DF2": -0.81, "RPBE": 0.33, "ωB97M-V on a cluster": -1.09}, {"member": "B", "note": "Its own record lists a doubt. Its saddle is very loose, or another motion's.", "r²SCAN+rVV10": -1.16, "HSE06-D3(BJ)": -1.35, "rev-vdW-DF2": -1.06, "RPBE": -0.05, "ωB97M-V on a cluster": -1.3}], "agreement": {"margin": 0.03, "all methods but RPBE and ωB97M-V on a cluster": {"on_each_member's_sign": {"agree": 2, "disagree": 0}, "on_each_pair's_order": {"agree": 1, "disagree": 0}}, "all methods": {"on_each_member's_sign": {"agree": 1, "disagree": 1}, "on_each_pair's_order": {"agree": 1, "disagree": 0}}, "HSE06-D3(BJ) against r²SCAN+rVV10": {"on_each_member's_sign": {"agree": 2, "disagree": 0}, "on_each_pair's_order": {"agree": 1, "disagree": 0}, "mean_difference": -0.2, "mean_absolute_difference_as_percent_of_the_mean_size": 19.3, "mean_absolute_difference_in_changes_between_members_as_percent_of_their_mean_size": 8.0}, "rev-vdW-DF2 against r²SCAN+rVV10": {"on_each_member's_sign": {"agree": 2, "disagree": 0}, "on_each_pair's_order": {"agree": 1, "disagree": 0}, "mean_difference": 0.1, "mean_absolute_difference_as_percent_of_the_mean_size": 9.7, "mean_absolute_difference_in_changes_between_members_as_percent_of_their_mean_size": 0.0}, "RPBE against r²SCAN+rVV10": {"on_each_member's_sign": {"agree": 1, "disagree": 1}, "on_each_pair's_order": {"agree": 1, "disagree": 0}, "mean_difference": 1.17, "mean_absolute_difference_as_percent_of_the_mean_size": 113.5, "mean_absolute_difference_in_changes_between_members_as_percent_of_their_mean_size": 52.0}, "ωB97M-V on a cluster against r²SCAN+rVV10": {"on_each_member's_sign": {"agree": 2, "disagree": 0}, "on_each_pair's_order": {"agree": 1, "disagree": 0}, "mean_difference": -0.16, "mean_absolute_difference_as_percent_of_the_mean_size": 15.5, "mean_absolute_difference_in_changes_between_members_as_percent_of_their_mean_size": 16.0}}}, {"quantity": "the adsorption energy, in eV", "methods_and_checks": ["Plane-wave PAW DFT on slabs in VASP 6.6.1, with no zero-point terms. A learned potential proposed the structures, r²SCAN+rVV10 converged them, and any other method is a single point on those. This sort of step missed our check against measurements. Against 4 measured apparent activation energies, of silanes with silica's OH and of water with Al–CH₃, with zero-point terms added, r²SCAN+rVV10 was off by 0.27 eV on average (31% of their mean size), and too low in 2. On the same structures the error was 0.26 eV (30%) in HSE06-D3(BJ), 0.28 eV (33%) in rev-vdW-DF2, 0.48 eV (56%) in RPBE. Of 5 differences over 0.3 eV between those cases, r²SCAN+rVV10 had the right sign in 3, and was off by 0.45 eV (55%) on average. One reference was measured in supercritical CO₂, and one is our slope through two measured rates. No barrier of a metal precursor, or on a nitride, was checked. As a rough test of energies, one molecule's ligand exchanges in r²SCAN+rVV10 released this share of a whole cycle's measured heat, which includes the film's condensation: 72% for Al₂O₃. These checks, and any counts of repeated searches, are from calculations in our DFT code, another code. On our DFT code's structures for 81 cases, VASP's barriers and energies differed from that code's by a mean 0.016 eV in r²SCAN+rVV10 (1.4% of their mean size), by 0.009 eV or less in HSE06-D3(BJ) and RPBE (under 1%), and by 0.031 eV in rev-vdW-DF2 (3%). In the 38 quickest of 64 cases that were repeated whole, r²SCAN+rVV10's values differed by a median 0.013 eV (1%). But three of those searches ended with another path or site, and had values up to fourfold, or 1.5 eV, apart. RPBE has no dispersion term, so can put a state that dispersion binds, as it does a large adsorbed molecule, far too high. The methods' agreement is therefore also counted without it. A value “on a cluster” is a hybrid's on the slab, corrected to the named method on a cluster that is cut from it, and so isn't independent of that hybrid's."], "members": [{"member": "Al (monomer)", "note": "Its own record lists a doubt.", "r²SCAN+rVV10": -2.38, "HSE06-D3(BJ)": -2.59, "rev-vdW-DF2": -2.19, "RPBE": -1.18, "ωB97M-V on a cluster": -2.5}, {"member": "B", "note": "Its own record lists a doubt.", "r²SCAN+rVV10": -1.79, "HSE06-D3(BJ)": -2.03, "rev-vdW-DF2": -1.69, "RPBE": -0.53, "ωB97M-V on a cluster": -1.94}], "agreement": {"margin": 0.03, "all methods but RPBE and ωB97M-V on a cluster": {"on_each_member's_sign": {"agree": 2, "disagree": 0}, "on_each_pair's_order": {"agree": 1, "disagree": 0}}, "all methods": {"on_each_member's_sign": {"agree": 2, "disagree": 0}, "on_each_pair's_order": {"agree": 1, "disagree": 0}}, "HSE06-D3(BJ) against r²SCAN+rVV10": {"on_each_member's_sign": {"agree": 2, "disagree": 0}, "on_each_pair's_order": {"agree": 1, "disagree": 0}, "mean_difference": -0.225, "mean_absolute_difference_as_percent_of_the_mean_size": 10.8, "mean_absolute_difference_in_changes_between_members_as_percent_of_their_mean_size": 5.1}, "rev-vdW-DF2 against r²SCAN+rVV10": {"on_each_member's_sign": {"agree": 2, "disagree": 0}, "on_each_pair's_order": {"agree": 1, "disagree": 0}, "mean_difference": 0.145, "mean_absolute_difference_as_percent_of_the_mean_size": 7.0, "mean_absolute_difference_in_changes_between_members_as_percent_of_their_mean_size": 15.3}, "RPBE against r²SCAN+rVV10": {"on_each_member's_sign": {"agree": 2, "disagree": 0}, "on_each_pair's_order": {"agree": 1, "disagree": 0}, "mean_difference": 1.23, "mean_absolute_difference_as_percent_of_the_mean_size": 59.0, "mean_absolute_difference_in_changes_between_members_as_percent_of_their_mean_size": 10.2}, "ωB97M-V on a cluster against r²SCAN+rVV10": {"on_each_member's_sign": {"agree": 2, "disagree": 0}, "on_each_pair's_order": {"agree": 1, "disagree": 0}, "mean_difference": -0.135, "mean_absolute_difference_as_percent_of_the_mean_size": 6.5, "mean_absolute_difference_in_changes_between_members_as_percent_of_their_mean_size": 5.1}}}, {"quantity": "the reaction energy, in eV", "methods_and_checks": ["Plane-wave PAW DFT on slabs in VASP 6.6.1, with no zero-point terms. A learned potential proposed the structures, r²SCAN+rVV10 converged them, and any other method is a single point on those. This sort of step missed our check against measurements. Against 4 measured apparent activation energies, of silanes with silica's OH and of water with Al–CH₃, with zero-point terms added, r²SCAN+rVV10 was off by 0.27 eV on average (31% of their mean size), and too low in 2. On the same structures the error was 0.26 eV (30%) in HSE06-D3(BJ), 0.28 eV (33%) in rev-vdW-DF2, 0.48 eV (56%) in RPBE. Of 5 differences over 0.3 eV between those cases, r²SCAN+rVV10 had the right sign in 3, and was off by 0.45 eV (55%) on average. One reference was measured in supercritical CO₂, and one is our slope through two measured rates. No barrier of a metal precursor, or on a nitride, was checked. As a rough test of energies, one molecule's ligand exchanges in r²SCAN+rVV10 released this share of a whole cycle's measured heat, which includes the film's condensation: 72% for Al₂O₃. These checks, and any counts of repeated searches, are from calculations in our DFT code, another code. On our DFT code's structures for 81 cases, VASP's barriers and energies differed from that code's by a mean 0.016 eV in r²SCAN+rVV10 (1.4% of their mean size), by 0.009 eV or less in HSE06-D3(BJ) and RPBE (under 1%), and by 0.031 eV in rev-vdW-DF2 (3%). In the 38 quickest of 64 cases that were repeated whole, r²SCAN+rVV10's values differed by a median 0.013 eV (1%). But three of those searches ended with another path or site, and had values up to fourfold, or 1.5 eV, apart. RPBE has no dispersion term, so can put a state that dispersion binds, as it does a large adsorbed molecule, far too high. The methods' agreement is therefore also counted without it. A value “on a cluster” is a hybrid's on the slab, corrected to the named method on a cluster that is cut from it, and so isn't independent of that hybrid's."], "members": [{"member": "Al (monomer)", "note": "Its own record lists a doubt.", "r²SCAN+rVV10": -0.79, "HSE06-D3(BJ)": -1.06, "rev-vdW-DF2": -0.71, "RPBE": 0.14}, {"member": "B", "note": "Its own record lists a doubt.", "r²SCAN+rVV10": -0.95, "HSE06-D3(BJ)": -1.09, "rev-vdW-DF2": -0.93, "RPBE": -0.42, "ωB97M-V on a cluster": -1.08}], "agreement": {"margin": 0.03, "all methods but RPBE and ωB97M-V on a cluster": {"on_each_member's_sign": {"agree": 2, "disagree": 0}, "on_each_pair's_order": {"agree": 0, "disagree": 0, "too_close_to_tell": 1}}, "all methods": {"on_each_member's_sign": {"agree": 1, "disagree": 1}, "on_each_pair's_order": {"agree": 0, "disagree": 0, "too_close_to_tell": 1}}, "HSE06-D3(BJ) against r²SCAN+rVV10": {"on_each_member's_sign": {"agree": 2, "disagree": 0}, "on_each_pair's_order": {"agree": 0, "disagree": 0, "too_close_to_tell": 1}, "mean_difference": -0.205, "mean_absolute_difference_as_percent_of_the_mean_size": 23.6, "mean_absolute_difference_in_changes_between_members_as_percent_of_their_mean_size": 81.2}, "rev-vdW-DF2 against r²SCAN+rVV10": {"on_each_member's_sign": {"agree": 2, "disagree": 0}, "on_each_pair's_order": {"agree": 1, "disagree": 0}, "mean_difference": 0.05, "mean_absolute_difference_as_percent_of_the_mean_size": 5.7, "mean_absolute_difference_in_changes_between_members_as_percent_of_their_mean_size": 37.5}, "RPBE against r²SCAN+rVV10": {"on_each_member's_sign": {"agree": 1, "disagree": 1}, "on_each_pair's_order": {"agree": 1, "disagree": 0}, "mean_difference": 0.73, "mean_absolute_difference_as_percent_of_the_mean_size": 83.9, "mean_absolute_difference_in_changes_between_members_as_percent_of_their_mean_size": 250.0}}}]}